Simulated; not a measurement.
{"series": "AlH3(N(CH3)3)* → AlH3* + N(CH3)3*, on the clean faces of conductors", "what_changes": "the face", "about": "These values are gathered from the members' own records, and the series may have further members that aren't given here. A pair of members is compared in the methods that have both. The methods disagree on it if two put it in opposite orders, each by more than any stated margin, and it's otherwise too close to tell if one is within that margin. Signs are counted likewise. A percentage is null where the mean size is within the margin. Agreement between methods doesn't show that they're right.", "quantities": [{"quantity": "the reaction's energy, in eV", "methods_and_checks": ["Plane-wave PAW DFT. rev-vdW-DF2 made the structures and vibrations, from starts that learned potentials proposed, and r²SCAN+rVV10, optB88-vdW and RPBE are single points on those structures. optB88-vdW is close kin to rev-vdW-DF2, so their agreement shows little, and RPBE has no dispersion, so it binds large fragments too weakly. A star marks what is adsorbed. Each fragment is alone in its cell on a clean face, where a film that grows is crowded and rough. Energies are electronic, with no zero-point energy unless they say so. Against 9 binding energies of H, O and small molecules on Ru, Rh and Ir, derived from measurements, the mean absolute error was 0.33 eV (29% of the mean size) in rev-vdW-DF2, 0.49 (43%) in r²SCAN+rVV10, 0.33 (29%) in optB88-vdW and 0.29 (25%) in RPBE. In rev-vdW-DF2, all of them were too strong. RPBE's error is mostly that of NH₃ and two alkanes, which it binds too weakly or not at all. In rev-vdW-DF2, 7 differences between them of over 0.2 eV (0.61 on average) were 25% off, and 100% had the right sign. So rev-vdW-DF2 missed our pass mark (0.2 eV and 25%, with differences under 50% off and 85% right in sign). Trends between faces are barely tested. No measured case had a halogen, a precursor or a large ligand, or was on Mo or a compound. In all 26 whole reactions that were checked against tabulated enthalpies (of metal halides, carbonyls and RuO₄), all four methods put the way from the gaseous precursor to the film too far uphill, by a mean 1.6 to 1.9 eV a molecule (47% to 57% of the mean size). Their spread doesn't show this error, and how it's shared among the steps is unknown."], "members": [{"member": "Al₃Sc(111)", "rev-vdW-DF2": -0.04, "r²SCAN+rVV10": -0.02, "optB88-vdW": -0.02, "RPBE": 0.14}, {"member": "Al₃Ta(110)", "rev-vdW-DF2": -0.23, "r²SCAN+rVV10": -0.2, "optB88-vdW": -0.26, "RPBE": -0.22}, {"member": "Al₃Ti(110)", "rev-vdW-DF2": -0.12, "r²SCAN+rVV10": -0.08, "optB88-vdW": -0.14, "RPBE": -0.12}, {"member": "Co(0001)", "rev-vdW-DF2": 0.85, "r²SCAN+rVV10": 0.85, "optB88-vdW": 0.84, "RPBE": 1.25}, {"member": "CoAl(110)", "rev-vdW-DF2": 0.28, "r²SCAN+rVV10": 0.37, "optB88-vdW": 0.28, "RPBE": 0.38}, {"member": "Cu(111)", "rev-vdW-DF2": 0.35, "r²SCAN+rVV10": 0.26, "optB88-vdW": 0.35, "RPBE": 0.61}, {"member": "D0₂₃-ZrAl₃(110)", "rev-vdW-DF2": -0.21, "r²SCAN+rVV10": -0.21, "optB88-vdW": -0.23, "RPBE": -0.22}, {"member": "Ir(111)", "rev-vdW-DF2": 0.21, "r²SCAN+rVV10": 0.28, "optB88-vdW": 0.15, "RPBE": 0.62}, {"member": "IrAl(110)", "rev-vdW-DF2": 0.22, "r²SCAN+rVV10": 0.28, "optB88-vdW": 0.21, "RPBE": 0.37}, {"member": "Mo(110)", "rev-vdW-DF2": 0.57, "r²SCAN+rVV10": 0.66, "optB88-vdW": 0.53, "RPBE": 0.84}, {"member": "Ni(111)", "rev-vdW-DF2": 0.74, "r²SCAN+rVV10": 0.76, "optB88-vdW": 0.7, "RPBE": 1.15}, {"member": "NiAl(100)", "rev-vdW-DF2": 0.12, "r²SCAN+rVV10": 0.23, "optB88-vdW": 0.12, "RPBE": 0.3}, {"member": "NiAl(110)", "rev-vdW-DF2": 0.21, "r²SCAN+rVV10": 0.3, "optB88-vdW": 0.16, "RPBE": 0.38}, {"member": "Ni₂Al₃(10-11)", "rev-vdW-DF2": 0.0, "r²SCAN+rVV10": 0.12, "optB88-vdW": -0.01, "RPBE": 0.14}, {"member": "Pt(111)", "note": "AlH3(N(CH3)3)* is taken as it lands from the gas, with no full bond from its Al to the slab. A form with one may be much lower, and may be the one in which it lands on another face.", "rev-vdW-DF2": -3.07, "r²SCAN+rVV10": -3.71, "optB88-vdW": -2.75, "RPBE": -2.09}, {"member": "Rh(111)", "rev-vdW-DF2": 0.35, "r²SCAN+rVV10": 0.4, "optB88-vdW": 0.28, "RPBE": 0.73}, {"member": "RhAl(110)", "r²SCAN+rVV10": 0.36, "RPBE": 0.46}, {"member": "Ru(0001)", "rev-vdW-DF2": 0.56, "r²SCAN+rVV10": 0.62, "optB88-vdW": 0.52, "RPBE": 0.96}, {"member": "RuAl(100)", "rev-vdW-DF2": 0.11, "r²SCAN+rVV10": 0.17, "optB88-vdW": 0.09, "RPBE": 0.17}, {"member": "RuAl(110)", "rev-vdW-DF2": 0.11, "r²SCAN+rVV10": 0.08, "optB88-vdW": 0.15}, {"member": "W(110)", "rev-vdW-DF2": 0.52, "r²SCAN+rVV10": 0.62, "optB88-vdW": 0.48, "RPBE": 0.79}, {"member": "γ-TiAl(110)", "rev-vdW-DF2": 0.22, "r²SCAN+rVV10": 0.3, "optB88-vdW": 0.22, "RPBE": 0.23}, {"member": "η₂-CuAl(001)", "rev-vdW-DF2": 0.14, "r²SCAN+rVV10": 0.23, "optB88-vdW": 0.11, "RPBE": 0.21}, {"member": "θ-CuAl₂(001)", "rev-vdW-DF2": 0.2, "r²SCAN+rVV10": 0.29, "optB88-vdW": 0.2, "RPBE": 0.35}, {"member": "θ-CuAl₂(101)", "note": "AlH3(N(CH3)3)* is 0.15 eV higher in rev-vdW-DF2 in the lowest pose found with no bond past the usual limit.", "rev-vdW-DF2": -0.05, "r²SCAN+rVV10": -0.08, "optB88-vdW": -0.05, "RPBE": -0.02}]}, {"quantity": "the barrier, as the rise from the reactants to the highest of them, the top and the products, in eV"}]}